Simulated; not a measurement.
{"formula": "Sn2S3", "space_group": "Pnma", "property": "an error bar on a formation energy", "method": {"name": "BEEF-vdW's ensemble, starting from the crystal as relaxed in r²SCAN+rVV10", "program": "VASP 6.6.1", "settings": {"compare": "elements"}, "run_in": "BEEF-vdW", "as_run": ["Energies in BEEF-vdW, by VASP. Each spread is one standard deviation over its ensemble of functionals, with the structures and densities held.", "The crystal was relaxed again in BEEF-vdW, and its volume grew by 9.9%."], "by_quantity": ["formation energy: BEEF-vdW, with its ensemble's spread"], "in_general": "The crystal, its elements and competing phases are relaxed in BEEF-vdW, which has an ensemble of variants (Wellendorff et al., 2012). All variants are GGAs with the same dispersion, so their spread misses shared errors. Of our 124 nonmagnetic compounds, 65% had a measured enthalpy within one spread. BEEF-vdW's formation enthalpies averaged 0.18 eV per atom too shallow for insulators, 0.12 for carbides, nitrides and borides, and about right for intermetallics. VASP gives the energies, their parts, forces and stresses, and ASE makes the ensemble's members from the parts. Our own scripts step the structures to their minima, take differences between phases, and work out the members' spread and shares."}, "notes": ["Energies in BEEF-vdW, by VASP. Each spread is one standard deviation over its ensemble of functionals, with the structures and densities held.", "It wasn't set against any competing phase."], "caution": "Some of these results are doubtful; see the notes after them.", "structure": {"cell": {"a": 8.974, "b": 3.758, "c": 14.084}, "sites": [["Sn", "4c", 0.0213, 0.25, 0.1682], ["Sn", "4c", 0.163, 0.25, 0.5517], ["S", "4c", 0.0199, 0.25, 0.3935], ["S", "4c", 0.1633, 0.25, 0.996], ["S", "4c", 0.2844, 0.25, 0.7122]], "relaxed_in": "r²SCAN+rVV10", "starting_structure": "a measured one from the Crystallography Open Database"}, "values": {"formation_energy_in_BEEF-vdW_in_eV_per_atom": "-0.437 (relaxed again to a volume 10% larger than its ground state's)", "spread_of_the_formation_energy_over_BEEF-vdW's_ensemble_in_eV_per_atom": "0.059 (relaxed again to a volume 10% larger than its ground state's)"}, "notes_on_the_results": {"notes": ["The crystal was relaxed again in BEEF-vdW, and its volume grew by 9.9%.", "Formation energy: −0.437 eV per atom, with a spread of 0.059, from grey Sn (space group Fd-3m) and orthorhombic S₈ (space group Fddd).", "In BEEF-vdW the crystal relaxed again to a volume 10% larger than its ground state's. So a difference from a value for the ground state's structure may be partly the structure's."], "on_the_method": {"uncertainty_of_the_calculation": {"formation energy": "0.06 eV per atom"}}}, "run_times": {"this_calculation": ["VASP, BEEF-vdW single point (20 atoms, 12 k-points, light settings): 31 s on 32 vCPUs (Intel Xeon).", "The learned potential PET-OMat, finite-difference Hessian to precondition DFT's relaxation, 2 runs (20 atoms): 11 to 12 s each on 4 vCPUs (Intel Xeon).", "VASP, BEEF-vdW relaxation, 2 runs (20 atoms): 5.5 min (42 k-points, 3 steps) and 7.5 min (20 k-points, 6 steps) on 32 vCPUs (AMD EPYC).", "VASP, BEEF-vdW single point with its error ensemble, 2 runs: 2.8 min (32 atoms, 32 k-points) and 2.8 min (20 atoms, 42 k-points) on 32 vCPUs (AMD EPYC).", "VASP, BEEF-vdW single point with its error ensemble (2 atoms, 11×11×11 k-mesh): 30 s on 16 vCPUs (AMD EPYC).", "Together these used 10 vCPU-hours."]}}